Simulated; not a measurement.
{"subject": "A step of wet etching: the Ge–Si bond of Ge(SiH₃)(OH)₂–SiH₃, attacked in water by HF, with 4 further water molecules", "context": "The cluster is a free molecule that stands for one site of SiGe, with no lattice to hold it. The etchant is met in dilute HF. Clusters and etchants are crossed systematically, so this needn't be a workable etch, and one step's rate isn't a film's etch rate.", "cluster_smiles": "[OH][Ge:1]([OH])([SiH3])[SiH3:2]", "etchant_smiles": "[FH:3]", "numbered_atoms": "1 is the centre, 2 leaves it, and 3 or an atom like it attacks. Protons on N, O, S and halogens are free to move, so the names are of the starting forms.", "total_charge": 0, "method": {"search": "A learned potential (OrbMol-v2), with a correction for the solvent that we fitted to DFT, searched at random for the complexes, intermediates and saddles, with protons passing directly or by way of the other molecules. It kept only paths on which the named etchant breaks the named bond, though a water may bind the centre too, and which leave the cluster's other bonds whole. So an attack by another of the molecules, on another bond or on a capping group may be faster. Most of that search ran on a quicker network that we taught to copy the potential, which then refined the lowest. All structures are closed shells, so no path by way of radicals, or of the solid's own electrons and holes, was searched.", "structures_and_vibrations": "B3LYP-D4 in PySCF, in a C-PCM continuum of water with SMD's radii (but at least 2 Å for metals), then converged the lowest candidates, followed each saddle downhill to both its ends by relaxations in short steps, and gave the vibrations, by differences of its forces. Its basis is def2-SVP on H to F, and def2-TZVP on heavier atoms without the main groups' f functions, with diffuse functions on N, chalcogens and halogens. Every structure, vibration and energy here is from DFT or beyond. ", "energies": "Final energies are single points by PySCF, in the def2-TZVPD basis with density fitting, in SMD's continuum of water at 25 °C, with SMD18's radii for Br and I and at least 2 Å for each metal. Elements past Kr have def2's scalar-relativistic core potentials, and there is no other relativity, no spin–orbit coupling and no counterpoise correction. The second continuum is C-PCM, with 1.2 times the van der Waals radii (1.32 Å for H, and at least 2.4 Å for metals) and no surface tensions. The values in a vacuum are on the same structures. There most ions with two or more negative charges don't bind their last electrons, which only the basis holds in. CCSD(T) is a composite estimate of its basis limit in a vacuum, with ωB97M-V's solvation energy added: Hartree–Fock in quadruple zeta, MP2's correlation extrapolated from triple and quadruple zeta (both by PySCF), and Psi4's DLPNO-CCSD(T) less its local MP2 in triple zeta, with its normal cut-offs, but for a tight one on pairs and looser ones on triples. The bases are jun-cc-pV(n+d)Z for H, B to F and Al to Cl, cc-pwCVnZ for the d block, and aug-cc-pwCVnZ less its highest diffuse shell for the heavier p block, with core potentials from Cu on. The d block's outer cores and the heavier p block's d shells are correlated, and other cores are frozen. On 14 small reactions of ours, the local approximation was 0.014 eV (0.6% of their mean size) from canonical CCSD(T) on average, and at most 0.04 eV (3%), and bound every complex a little too weakly.", "charges_and_bond_orders": "Charges, Wiberg's bond orders (both in intrinsic atomic orbitals) and frontier levels are ωB97M-V's in SMD. Atoms are numbered by their lines in that point's own structure, and angles are in degrees.", "free_energies": "A free energy adds to each method's energy the zero-point and thermal terms of a rigid rotor and harmonic oscillator, with Grimme's free-rotor entropy for soft modes, at 1 mol/L. Each state is the lowest arrangement that was found for it, with no symmetry number or entropy of conformers, so values are for one bond. Changes of conformer and of hydrogen bonds, the moves of protons away from an intermediate's centre or within the reactants' and products' complexes, and a metal's uptake of water are all taken to be fast.", "barriers_and_rates": "The barrier is the largest rise in free energy along the path, from the separate reactants, their complex, or any intermediate that is reached before that rise's top. B3LYP-D4, with estimated thermal terms, judges which minima off the path are so reached. But where such a minimum seemed deep enough to raise the barrier, and its way in lay within about 30 kJ/mol of that top, ωB97M-V at 25 °C settles it for all methods. Every method's barrier is along the path that is lowest by ωB97M-V, which needn't be its own lowest. Rates are Eyring's, with no tunnelling or recrossing. The continuum is that of pure water at 25 °C at every temperature, which is a rough stand-in for a hot or concentrated bath, and its own entropy is counted in the energy. Bringing molecules together costs a gas's entropy here, so a barrier from the separate reactants probably grows too fast with temperature, by roughly 15 kJ/mol in 100 K, and these rates give no reliable activation energy."}, "known_errors": "These calculations missed their check against measurements, in every method. On 31 measured rates of molecules in water, ωB97M-V's barriers are 13 kJ/mol (17%) off on average, which is over a hundredfold in rate. It orders 49 of 53 clearly different pairs of molecules' rates rightly, but its differences are about as far off as the measured ones are large. Against 19 etch rates of Si, Ge and their compounds, each taken as one site's barrier, it's 27 kJ/mol (30%) off, and orders only 16 of 21 clear pairs rightly, so it doesn't predict selectivities. Its 22 activation energies are 30 kJ/mol (51%) too low on average. No molecule tested an oxidation, fluoride's attack on Si, or any bond of Si or Ge but Si–O, and nothing tested HfO₂, ZrO₂, a low-k film or any III–V compound but AlN. For bonds of Ge, ωB97M-V rightly makes SiGe slower than Si in TMAH, but with a barrier 40 kJ/mol (46%) too high. That of Ge in H₂O₂ is 57 (83%) too high, which wrongly makes it slower than Si there, though it really etches far faster. In our own tests, three new searches in place of the one, with an earlier and less thorough way of following them up, moved 102 barriers by 4 kJ/mol (6%) on average, 13 of them by over 10, and by at most 26. Converging and vibrating the structures again in a triple-zeta basis on every atom moved 21 smaller cases' barriers by 1.2 kJ/mol (1.4%) on average, and by at most 4. The forces leave out the grid's response. Adding it, on a finer grid, moved 34 structures' free energies by 0.3 kJ/mol on average (0.4% of a typical barrier), and by at most 3.", "separate_reactants": {"about": "The zero of every level is the cluster alone at 1 mol/L, and the etchant together with its waters at 1 mol/L, each in the continuum.", "cluster": {"centre": "Ge2", "centre's_charge": 0.85, "centre's_neighbours": [{"atoms": "Ge2–Si5", "group": "SiH₃, which leaves", "length_ang": 2.409, "bond_order": 0.93, "charge": 0.41}, {"atoms": "Ge2–O1", "group": "OH", "length_ang": 1.83, "bond_order": 0.74, "charge": -0.89, "hydrogen_bonds_accepted": 0, "angle_from_the_leaving_atom": 109}, {"atoms": "Ge2–O3", "group": "OH", "length_ang": 1.83, "bond_order": 0.74, "charge": -0.89, "hydrogen_bonds_accepted": 0, "angle_from_the_leaving_atom": 110}, {"atoms": "Ge2–Si4", "group": "SiH₃", "length_ang": 2.398, "bond_order": 0.96, "charge": 0.44, "angle_from_the_leaving_atom": 123}], "highest_filled_eV": -9.511, "lowest_empty_eV": 0.824}, "etchant_with_its_waters": {"molecules": "HF + 4 H₂O", "highest_filled_eV": -11.544, "imaginary_modes_counted_as_real_per_cm": ["13i"]}}, "mechanism": "direct: no adduct of the new group was found to lie on the path", "lowest_path_found": [{"point": "the reactants' complex", "molecules": "GeSi₂H₈O₂ + HF + 4 H₂O", "free_energy_at_25_C_kJ_per_mol": {"ωB97M-V": 18.5, "PBE0-D3(BJ)": 15.5, "r²SCAN-D4": 11.6, "LC-ωPBE-D3(BJ)": 20.4, "ωB97M-V in C-PCM": 19.4}, "energy_without_thermal_terms_by_ωB97M-V_kJ_per_mol": -47.0, "centre": "Ge2", "centre's_charge": 0.82, "centre's_neighbours": [{"atoms": "Ge2–Si5", "group": "SiH₃, which leaves", "length_ang": 2.402, "bond_order": 0.95, "charge": 0.43}, {"atoms": "Ge2–O1", "group": "OH", "length_ang": 1.834, "bond_order": 0.73, "charge": -0.85, "hydrogen_bonds_accepted": 1, "angle_from_the_leaving_atom": 110}, {"atoms": "Ge2–O3", "group": "OH", "length_ang": 1.834, "bond_order": 0.74, "charge": -0.85, "hydrogen_bonds_accepted": 1, "angle_from_the_leaving_atom": 103}, {"atoms": "Ge2–Si4", "group": "SiH₃", "length_ang": 2.403, "bond_order": 0.95, "charge": 0.43, "angle_from_the_leaving_atom": 124}]}, {"point": "saddle 1", "what": "Between the two ends of its descents, Ge2–F6 forms and Ge2–Si5 breaks.", "unstable_mode_per_cm": "48i", "that_mode_mostly_changes": ["Ge2–Si5"], "free_energy_at_25_C_kJ_per_mol": {"ωB97M-V": 146.4, "PBE0-D3(BJ)": 144.9, "r²SCAN-D4": 139.5, "LC-ωPBE-D3(BJ)": 162.8, "ωB97M-V in C-PCM": 155.0}, "energy_without_thermal_terms_by_ωB97M-V_kJ_per_mol": 83.4, "centre": "Ge2", "centre's_charge": 1.34, "centre's_neighbours": [{"atoms": "Ge2–Si5", "group": "SiH₃, which leaves", "length_ang": 3.669, "bond_order": 0.08, "charge": -0.27}, {"atoms": "Ge2–O1", "group": "OH", "length_ang": 1.799, "bond_order": 0.75, "charge": -0.83, "hydrogen_bonds_accepted": 1, "angle_from_the_leaving_atom": 90}, {"atoms": "Ge2–O3", "group": "OH", "length_ang": 1.799, "bond_order": 0.75, "charge": -0.82, "hydrogen_bonds_accepted": 1, "angle_from_the_leaving_atom": 64}, {"atoms": "Ge2–Si4", "group": "SiH₃", "length_ang": 2.395, "bond_order": 0.91, "charge": 0.46, "angle_from_the_leaving_atom": 78}, {"atoms": "Ge2–F6", "group": "F", "length_ang": 1.809, "bond_order": 0.57, "charge": -0.57, "hydrogen_bonds_accepted": 1, "angle_from_the_leaving_atom": 161}]}, {"point": "intermediate 1", "what": "an intermediate with the bond broken and a new group on the centre", "molecules": "GeSiH₅O₂F + SiH₃⁻ + H₃O⁺ + 3 H₂O", "free_energy_at_25_C_kJ_per_mol": {"ωB97M-V": 144.8, "PBE0-D3(BJ)": 140.5, "r²SCAN-D4": 133.1, "LC-ωPBE-D3(BJ)": 158.8, "ωB97M-V in C-PCM": 153.4}, "energy_without_thermal_terms_by_ωB97M-V_kJ_per_mol": 80.2, "centre": "Ge2", "centre's_charge": 1.37, "centre's_neighbours": [{"atoms": "Ge2–Si5", "group": "SiH₃, which leaves", "length_ang": 4.085, "bond_order": 0, "charge": -0.27}, {"atoms": "Ge2–O1", "group": "OH", "length_ang": 1.806, "bond_order": 0.73, "charge": -0.83, "hydrogen_bonds_accepted": 1, "angle_from_the_leaving_atom": 53}, {"atoms": "Ge2–O3", "group": "OH", "length_ang": 1.8, "bond_order": 0.75, "charge": -0.85, "hydrogen_bonds_accepted": 1, "angle_from_the_leaving_atom": 105}, {"atoms": "Ge2–Si4", "group": "SiH₃", "length_ang": 2.396, "bond_order": 0.91, "charge": 0.45, "angle_from_the_leaving_atom": 73}, {"atoms": "Ge2–F6", "group": "F", "length_ang": 1.779, "bond_order": 0.63, "charge": -0.58, "hydrogen_bonds_accepted": 0, "angle_from_the_leaving_atom": 148}]}, {"point": "saddle 2", "what": "Between the two ends of its descents, H20 moves from O7 to Si5 and H24 moves from O9 to O7.", "unstable_mode_per_cm": "1138i", "that_mode_mostly_changes": ["O7–H20", "Si5–H20"], "free_energy_at_25_C_kJ_per_mol": {"ωB97M-V": 147.1, "PBE0-D3(BJ)": 140.9, "r²SCAN-D4": 127.7, "LC-ωPBE-D3(BJ)": 156.9, "ωB97M-V in C-PCM": 151.5}, "energy_without_thermal_terms_by_ωB97M-V_kJ_per_mol": 96.2, "centre": "Ge2", "centre's_charge": 1.38, "centre's_neighbours": [{"atoms": "Ge2–Si5", "group": "SiH₃, which leaves", "length_ang": 4.08, "bond_order": 0, "charge": -0.05}, {"atoms": "Ge2–O1", "group": "OH", "length_ang": 1.803, "bond_order": 0.74, "charge": -0.83, "hydrogen_bonds_accepted": 1, "angle_from_the_leaving_atom": 71}, {"atoms": "Ge2–O3", "group": "OH", "length_ang": 1.779, "bond_order": 0.8, "charge": -0.85, "hydrogen_bonds_accepted": 1, "angle_from_the_leaving_atom": 88}, {"atoms": "Ge2–Si4", "group": "SiH₃", "length_ang": 2.403, "bond_order": 0.9, "charge": 0.44, "angle_from_the_leaving_atom": 72}, {"atoms": "Ge2–F6", "group": "F", "length_ang": 1.791, "bond_order": 0.6, "charge": -0.59, "hydrogen_bonds_accepted": 0, "angle_from_the_leaving_atom": 172}], "other_changing_bonds": [{"atoms": "Si5–H20", "length_ang": 1.885, "bond_order": 0.51}, {"atoms": "O7–H20", "length_ang": 1.201, "bond_order": 0.43}, {"atoms": "O7–H24", "length_ang": 1.396, "bond_order": 0.28}, {"atoms": "O9–H24", "length_ang": 1.083, "bond_order": 0.56}]}, {"point": "the products' complex", "molecules": "GeSiH₅O₂F + SiH₄ + 4 H₂O", "free_energy_at_25_C_kJ_per_mol": {"ωB97M-V": -21.0, "PBE0-D3(BJ)": -0.9, "r²SCAN-D4": -14.5, "LC-ωPBE-D3(BJ)": -9.7, "ωB97M-V in C-PCM": -22.3}, "energy_without_thermal_terms_by_ωB97M-V_kJ_per_mol": -75.7, "centre": "Ge2", "centre's_charge": 1.36, "centre's_neighbours": [{"atoms": "Ge2–Si5", "group": "SiH₄, which leaves", "length_ang": 4.093, "bond_order": 0, "charge": 0.57}, {"atoms": "Ge2–O1", "group": "OH", "length_ang": 1.787, "bond_order": 0.79, "charge": -0.85, "hydrogen_bonds_accepted": 1}, {"atoms": "Ge2–O3", "group": "OH", "length_ang": 1.775, "bond_order": 0.83, "charge": -0.88, "hydrogen_bonds_accepted": 0}, {"atoms": "Ge2–Si4", "group": "SiH₃", "length_ang": 2.39, "bond_order": 0.93, "charge": 0.45}, {"atoms": "Ge2–F6", "group": "F", "length_ang": 1.803, "bond_order": 0.58, "charge": -0.6, "hydrogen_bonds_accepted": 0}]}], "barrier": {"at_25_C_kJ_per_mol": {"ωB97M-V": 147.1, "PBE0-D3(BJ)": 144.9, "r²SCAN-D4": 139.5, "LC-ωPBE-D3(BJ)": 162.8, "ωB97M-V in C-PCM": 155.0}, "range_over_the_methods_kJ_per_mol": 23.3, "that_range_as_percent_of_ωB97M-V's_barrier": 16, "by_ωB97M-V_it_runs": "from the separate reactants to saddle 2", "its_parts_by_ωB97M-V_kJ_per_mol": {"energy_in_a_vacuum": 73.9, "the_continuum": 22.3, "zero_point_energy": -7.2, "thermal_enthalpy": -2.8, "minus_T_times_entropy": 60.9}, "the_same_rise_by_the_structures'_B3LYP-D4_kJ_per_mol": 152.4}, "rates": [{"celsius": 25, "barrier_by_ωB97M-V_kJ_per_mol": 147.1, "log10_of_the_rate_per_second_with_1_mol_per_L_of_etchant": {"ωB97M-V": -13.0, "PBE0-D3(BJ)": -12.6, "r²SCAN-D4": -11.6, "LC-ωPBE-D3(BJ)": -15.7, "ωB97M-V in C-PCM": -14.4}, "log10_of_the_dilute_rate_constant_from_the_separate_reactants_by_ωB97M-V_L_per_mol_s": -13.0}, {"celsius": 80, "barrier_by_ωB97M-V_kJ_per_mol": 158.5, "log10_of_the_rate_per_second_with_1_mol_per_L_of_etchant": {"ωB97M-V": -10.6, "PBE0-D3(BJ)": -10.2, "r²SCAN-D4": -9.4, "LC-ωPBE-D3(BJ)": -12.8, "ωB97M-V in C-PCM": -11.7}}], "another_path": {"mechanism": "associative: the centre takes a new group, and the bond breaks afterwards", "points": ["the reactants' complex", {"point": "saddle 3", "what": "Between the two ends of its descents, Ge2–F6 forms, H19 moves from O9 to O8 and H24 moves from F6 to O9.", "unstable_mode_per_cm": "705i", "that_mode_mostly_changes": ["O9–H19", "O8–H19"], "free_energy_at_25_C_kJ_per_mol": {"ωB97M-V": 45.0, "PBE0-D3(BJ)": 43.7, "r²SCAN-D4": 32.8, "LC-ωPBE-D3(BJ)": 45.2, "ωB97M-V in C-PCM": 48.7}, "energy_without_thermal_terms_by_ωB97M-V_kJ_per_mol": -17.6, "note": "By ωB97M-V, with the thermal terms, it lies under a neighbouring minimum, and so is no barrier from that side.", "centre": "Ge2", "centre's_charge": 0.85, "centre's_neighbours": [{"atoms": "Ge2–Si5", "group": "SiH₃, which leaves", "length_ang": 2.393, "bond_order": 0.94, "charge": 0.42}, {"atoms": "Ge2–O1", "group": "OH", "length_ang": 1.851, "bond_order": 0.69, "charge": -0.83, "hydrogen_bonds_accepted": 1, "angle_from_the_leaving_atom": 118}, {"atoms": "Ge2–O3", "group": "OH", "length_ang": 1.869, "bond_order": 0.66, "charge": -0.86, "hydrogen_bonds_accepted": 1, "angle_from_the_leaving_atom": 100}, {"atoms": "Ge2–Si4", "group": "SiH₃", "length_ang": 2.395, "bond_order": 0.94, "charge": 0.43, "angle_from_the_leaving_atom": 122}, {"atoms": "Ge2–F6", "group": "F", "length_ang": 2.451, "bond_order": 0.14, "charge": -0.69, "hydrogen_bonds_accepted": 1, "angle_from_the_leaving_atom": 77}], "other_changing_bonds": [{"atoms": "F6–H24", "length_ang": 1.367, "bond_order": 0.24}, {"atoms": "O8–H19", "length_ang": 1.213, "bond_order": 0.42}, {"atoms": "O9–H19", "length_ang": 1.209, "bond_order": 0.42}, {"atoms": "O9–H24", "length_ang": 1.061, "bond_order": 0.6}]}, {"point": "intermediate 2", "what": "an adduct", "molecules": "GeSi₂H₈O₂F⁻ + H₃O⁺ + 3 H₂O", "free_energy_at_25_C_kJ_per_mol": {"ωB97M-V": 48.2, "PBE0-D3(BJ)": 48.9, "r²SCAN-D4": 38.4, "LC-ωPBE-D3(BJ)": 51.2, "ωB97M-V in C-PCM": 53.2}, "energy_without_thermal_terms_by_ωB97M-V_kJ_per_mol": -23.7, "centre": "Ge2", "centre's_charge": 0.86, "centre's_neighbours": [{"atoms": "Ge2–Si5", "group": "SiH₃, which leaves", "length_ang": 2.392, "bond_order": 0.94, "charge": 0.42}, {"atoms": "Ge2–O1", "group": "OH", "length_ang": 1.868, "bond_order": 0.66, "charge": -0.81, "hydrogen_bonds_accepted": 1, "angle_from_the_leaving_atom": 119}, {"atoms": "Ge2–O3", "group": "OH", "length_ang": 1.902, "bond_order": 0.61, "charge": -0.87, "hydrogen_bonds_accepted": 1, "angle_from_the_leaving_atom": 97}, {"atoms": "Ge2–Si4", "group": "SiH₃", "length_ang": 2.392, "bond_order": 0.94, "charge": 0.43, "angle_from_the_leaving_atom": 124}, {"atoms": "Ge2–F6", "group": "F", "length_ang": 2.211, "bond_order": 0.23, "charge": -0.69, "hydrogen_bonds_accepted": 1, "angle_from_the_leaving_atom": 81}]}, {"point": "saddle 4", "what": "Between the two ends of its descents, Ge2–Si5 breaks.", "unstable_mode_per_cm": "56i", "that_mode_mostly_changes": ["Ge2–Si5"], "free_energy_at_25_C_kJ_per_mol": {"ωB97M-V": 149.3, "PBE0-D3(BJ)": 146.0, "r²SCAN-D4": 140.9, "LC-ωPBE-D3(BJ)": 164.8, "ωB97M-V in C-PCM": 155.6}, "energy_without_thermal_terms_by_ωB97M-V_kJ_per_mol": 79.1, "centre": "Ge2", "centre's_charge": 1.33, "centre's_neighbours": [{"atoms": "Ge2–Si5", "group": "SiH₃, which leaves", "length_ang": 3.597, "bond_order": 0.1, "charge": -0.27}, {"atoms": "Ge2–O1", "group": "OH", "length_ang": 1.818, "bond_order": 0.71, "charge": -0.82, "hydrogen_bonds_accepted": 1, "angle_from_the_leaving_atom": 68}, {"atoms": "Ge2–O3", "group": "OH", "length_ang": 1.796, "bond_order": 0.76, "charge": -0.85, "hydrogen_bonds_accepted": 1, "angle_from_the_leaving_atom": 97}, {"atoms": "Ge2–Si4", "group": "SiH₃", "length_ang": 2.387, "bond_order": 0.91, "charge": 0.45, "angle_from_the_leaving_atom": 72}, {"atoms": "Ge2–F6", "group": "F", "length_ang": 1.794, "bond_order": 0.59, "charge": -0.6, "hydrogen_bonds_accepted": 0, "angle_from_the_leaving_atom": 162}]}, "intermediate 1", "saddle 2", "the products' complex"], "barrier_at_25_C_kJ_per_mol": {"ωB97M-V": 149.3, "PBE0-D3(BJ)": 146.0, "r²SCAN-D4": 140.9, "LC-ωPBE-D3(BJ)": 164.8, "ωB97M-V in C-PCM": 155.6}}, "other_minima": [{"point": "intermediate 3", "what": "an adduct", "molecules": "GeSi₂H₉O₂F + 4 H₂O", "free_energy_at_25_C_kJ_per_mol": {"ωB97M-V": 9.4, "PBE0-D3(BJ)": 18.0, "r²SCAN-D4": 12.3, "LC-ωPBE-D3(BJ)": 17.7, "ωB97M-V in C-PCM": 9.5}, "energy_without_thermal_terms_by_ωB97M-V_kJ_per_mol": -56.7, "centre": "Ge2", "centre's_charge": 0.88, "centre's_neighbours": [{"atoms": "Ge2–Si5", "group": "SiH₃, which leaves", "length_ang": 2.405, "bond_order": 0.94, "charge": 0.42}, {"atoms": "Ge2–O1", "group": "OH", "length_ang": 1.828, "bond_order": 0.72, "charge": -0.83, "hydrogen_bonds_accepted": 1, "angle_from_the_leaving_atom": 115}, {"atoms": "Ge2–O3", "group": "OH₂", "length_ang": 2.486, "bond_order": 0.17, "charge": -0.77, "hydrogen_bonds_accepted": 0, "angle_from_the_leaving_atom": 88}, {"atoms": "Ge2–Si4", "group": "SiH₃", "length_ang": 2.4, "bond_order": 0.94, "charge": 0.45, "angle_from_the_leaving_atom": 129}, {"atoms": "Ge2–F6", "group": "F", "length_ang": 1.876, "bond_order": 0.49, "charge": -0.61, "hydrogen_bonds_accepted": 1, "angle_from_the_leaving_atom": 96}]}], "net_reaction": {"about": "That bond's reaction with the neutral reagent, between separate molecules in the continuum with no explicit water, each at 1 mol/L but for water, which is pure. Against eight measured equilibria, ωB97M-V's net reactions are 28 kJ/mol (109%) too favourable for the four in which HF replaces a borate's OH, and 6 (47%) off on average for the rest. Against the NBS tables (Wagman et al., J. Phys. Chem. Ref. Data 11, Suppl. 2, 1982), ωB97M-V in SMD hydrates a lone HF 14 kJ/mol (43%) too weakly, and a water 4 kJ/mol (16%) too strongly, which by itself makes the side with HF too high.", "smiles": "F + [OH][Ge]([OH])([SiH3])[SiH3] >> [OH][Ge]([OH])([F])[SiH3] + [SiH4]", "free_energy_at_25_C_kJ_per_mol": {"ωB97M-V": -73.9, "PBE0-D3(BJ)": -56.6, "r²SCAN-D4": -72.8, "LC-ωPBE-D3(BJ)": -64.5, "CCSD(T)": -65.0, "ωB97M-V in C-PCM": -73.4}, "energy_without_thermal_terms_by_ωB97M-V_kJ_per_mol": -66.2}, "other_saddles_or_held_points": {"about": "These are the structures' own B3LYP-D4 energies, with no thermal terms, above the reactants' complex. None is on the paths above.", "list": [{"between": ["the reactants' complex", "intermediate 3"], "is_a_saddle": true, "energy_kJ_per_mol": 42.7, "changing_bonds_ang": ["O–H 1.19", "Ge–F 2.74", "F–H 1.31", "O–H 1.24", "O–H 1.08"]}, {"between": ["intermediate 3", "intermediate 1"], "is_a_saddle": true, "energy_kJ_per_mol": 149.0, "changing_bonds_ang": ["Ge–Si 3.50"]}]}, "starts_in_the_search": 8773, "series": ["Ge–SiH₃, with OH or SiH₃ on the centre, in which what changes is the number of SiH₃ groups on the centre", "Ge(SiH₃)–SiH₃, with H or OH on the centre, in which what changes is the number of OH groups on the centre", "Ge(SiH₃)–SiH₃, with OH or F on the centre, in which what changes is the number of F groups on the centre", "M(OH)₂ with two M′H₃ groups, one of which leaves, in which what changes is the elements M and M′", "Ge(SiH₃)(OH)₂–SiH₃ with each etchant"], "structures_ang": {"the separate cluster": ["O -0.869 -1.745 0.795", "Ge -0.064 -0.153 0.389", "O 0.074 0.758 1.970", "Si 2.197 -0.765 -0.128", "Si -1.464 1.079 -1.136", "H -1.830 -1.659 0.901", "H -0.764 1.171 2.234", "H 2.761 -1.532 1.010", "H 2.994 0.466 -0.354", "H 2.204 -1.599 -1.355", "H -0.835 2.392 -1.423", "H -1.609 0.303 -2.392", "H -2.795 1.282 -0.510"], "the reactants' complex": ["O 1.101 0.328 -0.662", "Ge 0.105 1.471 0.370", "O -1.482 0.595 0.655", "Si -0.238 3.361 -1.074", "Si 1.054 1.629 2.571", "F -2.574 0.353 -1.888", "O 1.984 -1.765 0.941", "O -0.584 -0.841 -2.431", "O -1.112 -3.186 -1.221", "O -0.810 -2.052 1.244", "H 1.476 -0.410 -0.127", "H -2.010 0.544 -0.170", "H 0.983 4.205 -1.054", "H -1.398 4.145 -0.585", "H -0.493 2.875 -2.452", "H 2.447 2.127 2.463", "H 1.042 0.284 3.197", "H 0.243 2.573 3.378", "H -1.699 -0.177 -2.162", "H 0.101 -0.430 -1.834", "H 2.559 -1.536 1.689", "H 2.431 -2.501 0.493", "H -0.731 -1.754 -2.057", "H -0.436 -3.874 -1.312", "H -1.019 -2.848 -0.291", "H 0.169 -1.986 1.248", "H -1.109 -1.129 1.070"], "saddle 1": ["O 0.086 1.143 -1.200", "Ge 1.017 1.141 0.340", "O 0.213 -0.109 1.354", "Si 3.404 1.312 0.270", "Si 2.024 -2.333 -0.277", "F 0.311 2.595 1.154", "O -0.943 -1.230 -2.151", "O -2.493 2.524 1.091", "O -2.363 -0.037 1.404", "O -3.173 -1.274 -0.655", "H -0.560 -0.375 -1.844", "H 0.664 -0.959 1.057", "H 3.822 0.803 -1.052", "H 3.915 0.489 1.386", "H 3.755 2.742 0.438", "H 1.190 -2.961 -1.397", "H 3.287 -2.103 -1.093", "H 2.444 -3.630 0.399", "H -2.724 -0.542 0.570", "H -2.362 -1.342 -1.235", "H -0.284 -1.894 -1.878", "H -2.906 2.997 1.830", "H -1.538 2.733 1.149", "H -1.347 -0.142 1.401", "H -2.515 0.966 1.281", "H 0.506 1.673 -1.898", "H -3.429 -2.187 -0.449"], "intermediate 1": ["O 0.214 1.455 0.237", "Ge 1.190 0.796 -1.132", "O 1.720 -0.854 -0.648", "Si 0.279 1.040 -3.335", "Si -2.878 0.740 -0.772", "F 2.717 1.681 -0.905", "O 0.917 0.507 2.547", "O -0.652 -1.485 2.831", "O 3.026 -0.718 1.759", "O -0.755 -1.847 0.133", "H -0.752 1.208 0.056", "H 0.919 -1.379 -0.401", "H -0.399 2.352 -3.388", "H 1.413 0.968 -4.285", "H -0.660 -0.087 -3.516", "H -3.091 1.506 -2.068", "H -3.773 -0.453 -1.079", "H -3.848 1.514 0.107", "H -0.781 -1.720 1.876", "H 0.257 -0.267 2.727", "H 0.612 0.933 1.670", "H 1.815 0.058 2.318", "H -1.534 -1.258 3.166", "H 2.697 -0.828 0.832", "H 3.825 -0.171 1.690", "H -1.174 -2.621 -0.277", "H -1.306 -1.071 -0.146"], "saddle 2": ["O 0.039 1.304 -1.514", "Ge 0.813 -0.302 -1.786", "O -0.361 -1.482 -1.157", "Si 3.155 -0.584 -1.330", "Si 1.527 0.856 2.061", "F 0.539 -0.557 -3.537", "O -0.532 -1.367 1.500", "O -1.582 2.155 0.532", "O -2.640 -0.134 1.123", "O -3.042 -0.968 -1.317", "H -0.987 1.868 -0.205", "H -0.357 -1.550 -0.160", "H 3.652 -1.481 -2.398", "H 3.795 0.746 -1.403", "H 3.281 -1.208 0.002", "H 2.599 0.750 3.124", "H 2.354 1.328 0.884", "H 0.871 2.168 2.455", "H 0.630 2.045 -1.728", "H 0.310 -0.554 1.769", "H -0.490 -2.075 2.163", "H -2.278 0.805 0.948", "H -0.982 2.436 1.242", "H -1.758 -0.713 1.367", "H -2.925 -0.474 0.211", "H -3.540 -1.793 -1.428", "H -2.089 -1.217 -1.419"], "the products' complex": ["O 1.239 -0.683 -0.406", "Ge 1.631 0.998 -0.869", "O 0.762 2.183 0.126", "Si 1.506 1.370 -3.226", "Si -2.412 1.020 -0.233", "F 3.340 1.160 -0.315", "O -0.933 -2.162 -1.196", "O -1.469 -2.696 1.447", "O 0.478 1.428 2.707", "O 0.698 -1.252 2.188", "H -0.129 -1.614 -1.025", "H 0.680 1.921 1.084", "H 1.783 2.805 -3.460", "H 2.534 0.510 -3.854", "H 0.144 0.999 -3.666", "H -3.745 0.402 -0.452", "H -2.600 2.440 0.152", "H -1.634 0.943 -1.491", "H 1.316 -1.817 2.676", "H -0.610 -2.944 -1.668", "H -1.715 0.294 0.850", "H -2.302 -2.262 1.682", "H -1.366 -2.546 0.473", "H 1.229 1.698 3.257", "H 0.555 0.447 2.628", "H 1.134 -0.842 0.571", "H -0.113 -1.804 2.021"], "saddle 3": ["O 1.542 0.568 0.445", "Ge 0.883 -0.889 -0.488", "O 0.928 -2.065 0.964", "Si 2.510 -1.607 -2.092", "Si -1.460 -0.940 -0.969", "F 0.648 0.822 -2.226", "O -0.775 -1.306 2.945", "O -0.332 2.329 1.002", "O -0.551 2.748 -1.367", "O -2.187 0.921 2.263", "H 2.021 1.148 -0.170", "H 1.829 -2.221 1.291", "H 3.500 -0.523 -2.310", "H 3.222 -2.820 -1.610", "H 1.830 -1.929 -3.371", "H -2.155 -1.879 -0.049", "H -2.086 0.395 -0.856", "H -1.612 -1.443 -2.358", "H -0.525 2.568 -0.171", "H -0.114 -1.586 2.257", "H -0.249 -1.113 3.735", "H 0.401 1.644 0.931", "H -1.102 1.840 1.422", "H -0.042 1.916 -1.784", "H -1.472 2.699 -1.670", "H -1.701 0.087 2.496", "H -2.952 0.636 1.740"], "intermediate 2": ["O 1.532 0.644 0.391", "Ge 0.871 -0.803 -0.588", "O 0.924 -1.953 0.926", "Si 2.549 -1.662 -2.061", "Si -1.483 -0.958 -0.984", "F 0.692 0.730 -2.171", "O -0.829 -1.346 2.865", "O -0.292 2.289 1.047", "O -0.639 2.799 -1.436", "O -2.079 0.964 2.297", "H 2.002 1.234 -0.222", "H 1.821 -2.061 1.280", "H 3.577 -0.616 -2.298", "H 3.211 -2.865 -1.489", "H 1.922 -2.034 -3.354", "H -2.126 -1.935 -0.067", "H -2.146 0.358 -0.825", "H -1.671 -1.428 -2.381", "H -0.561 2.550 0.087", "H -0.143 -1.571 2.175", "H -0.337 -1.258 3.695", "H 0.463 1.600 0.885", "H -1.063 1.779 1.505", "H -0.140 1.999 -1.787", "H -1.545 2.707 -1.767", "H -1.645 0.088 2.502", "H -2.868 0.751 1.775"], "saddle 4": ["O 1.131 1.493 -0.090", "Ge 1.000 0.298 -1.454", "O 0.833 -1.355 -0.774", "Si -0.232 0.856 -3.421", "Si -2.207 1.555 -0.420", "F 2.750 0.201 -1.841", "O 1.764 0.367 2.157", "O -0.505 -0.420 3.016", "O 2.663 -1.829 1.189", "O -1.423 -1.661 0.747", "H 0.187 1.798 0.011", "H -0.008 -1.494 -0.267", "H 0.531 0.357 -4.594", "H -1.542 0.179 -3.326", "H -0.353 2.328 -3.458", "H -3.091 2.230 -1.457", "H -2.976 0.231 -0.368", "H -2.832 2.171 0.826", "H 0.849 0.084 2.547", "H -1.108 0.313 3.219", "H 1.546 0.870 1.295", "H 2.213 -0.504 1.841", "H -0.905 -0.884 2.239", "H 2.074 -1.773 0.392", "H 3.570 -1.793 0.847", "H -1.838 -2.536 0.814", "H -2.092 -1.081 0.330"], "intermediate 3": ["O 1.473 0.699 0.321", "Ge 0.862 -0.422 -0.988", "O 1.032 -2.069 0.866", "Si 2.607 -1.808 -1.880", "Si -1.513 -0.795 -1.001", "F 0.852 0.969 -2.247", "O -0.526 -1.206 2.876", "O -0.355 2.651 0.933", "O -0.785 3.131 -1.803", "O -2.011 1.011 2.313", "H 0.353 1.981 0.778", "H 0.714 -2.956 0.636", "H 3.805 -1.654 -1.020", "H 2.154 -3.220 -1.875", "H 2.922 -1.385 -3.267", "H -1.935 -1.672 0.114", "H -2.203 0.514 -0.921", "H -1.835 -1.443 -2.298", "H -0.624 2.903 0.021", "H 0.454 -1.770 1.622", "H -0.019 -0.973 3.669", "H 1.812 0.206 1.085", "H -1.480 1.642 1.758", "H -0.217 2.369 -2.047", "H -1.673 2.882 -2.102", "H -1.060 -0.397 2.661", "H -2.805 0.815 1.793"]}, "run_times": ["search by a learned potential (OrbMol-v2) plus a model of solvation (27 atoms): 567 s on 32 vCPUs (Intel Xeon).", "convergence of saddles, with the descents to their ends, by B3LYP-D4 in C-PCM water, in PySCF, 6 runs (27 atoms): 611 to 1,447 s each on 8 vCPUs (AMD EPYC, Intel Xeon).", "relaxation of the lowest candidates by B3LYP-D4 in C-PCM water, in PySCF, 6 runs (27 atoms): 73 to 718 s each on 8 vCPUs (AMD EPYC, Intel Xeon).", "vibrations by B3LYP-D4 in C-PCM water, in PySCF, 10 runs (13 to 27 atoms): 110 to 1,229 s each on 16 vCPUs (AMD EPYC, Intel Xeon).", "def2-TZVPD single points in PySCF, in four functionals in SMD water, and in ωB97M-V also in C-PCM and a vacuum, 15 runs (2 to 27 atoms): 11 to 1,054 s each on 4 vCPUs (AMD EPYC).", "search by a learned potential (OrbMol-v2) plus a model of solvation, 2 runs (13 to 14 atoms): 35 to 386 s each on 16 vCPUs (AMD EPYC).", "relaxation of the lowest candidates by B3LYP-D4 in C-PCM water, in PySCF, 5 runs (2 to 14 atoms): 12 to 144 s each on 4 vCPUs (AMD EPYC, Intel Xeon).", "vibrations by B3LYP-D4 in C-PCM water, in PySCF, 4 runs (2 to 14 atoms): 7 to 233 s each on 4 vCPUs (AMD EPYC).", "search by a learned potential (OrbMol-v2) plus a model of solvation, 3 runs (2 to 10 atoms): 11 to 65 s each on 4 vCPUs (AMD EPYC)."]}